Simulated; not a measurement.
{"material": "amorphous Si₈₅B₁₅ oxynitride with 50% N", "nominal_atomic_percent": {"B": 5.91, "N": 30.31, "O": 30.31, "Si": 33.46}, "how_its_cells_were_made": "The learned potential PET-MAD-S 1.6 cooled 6 melts of about 100 atoms (starting temperature 3900 to 4400 K) at 110 to 120 K/ps, with its pressure corrected to DFT's, to 45% of their starting temperature, and then to 300 K in a few ps. VASP, in r²SCAN+rVV10 without spin, then relaxed each glass's atoms and volume at 0 K. Springs kept the hot anions from pairing. So fast a quench leaves more disorder than a real glass has, and the composition may really crystallise or unmix.", "cell": "Number 1 of 6. One cell's values scatter about the glass's.", "atoms_in_the_cell": {"B": 6, "N": 30, "O": 30, "Si": 33}, "structure": {"method": "A learned potential's quench, last relaxed in r²SCAN+rVV10 by our DFT code.", "cubic_cell_side_angstrom": 10.549, "positions_angstrom": {"B": [[4.82, 7.19, 0.9], [0.83, 5.51, 9.86], [0.35, 3.37, 10.46], [8.66, 2.19, 6.36], [7.69, 10.55, 5.4], [6.42, 8.99, 7.02]], "N": [[1.91, 6.13, 9.23], [1.87, 8.53, 3.81], [3.95, 3.76, 9.84], [7.62, 1.35, 5.88], [3.99, 7.95, 2.01], [1.12, 4.53, 0.36], [0.16, 10.38, 3.12], [2.34, 8.96, 9.16], [4.4, 9.04, 4.51], [2.35, 5.79, 3.31], [3.23, 0.67, 2.97], [0.01, 8.39, 10.0], [1.03, 0.43, 8.63], [4.14, 5.88, 0.5], [6.3, 7.52, 7.02], [6.17, 7.19, 1.74], [8.58, 3.63, 5.96], [2.3, 4.79, 6.15], [7.79, 7.71, 9.41], [4.25, 3.31, 2.23], [8.18, 5.47, 3.32], [3.84, 0.73, 8.78], [6.37, 4.43, 1.39], [6.27, 10.23, 10.55], [0.02, 4.7, 2.73], [1.43, 2.27, 2.5], [6.08, 9.61, 8.23], [2.68, 7.16, 5.84], [0.04, 6.16, 5.07], [6.59, 3.28, 4.03]], "O": [[7.03, 9.51, 5.92], [10.07, 2.72, 0.78], [8.32, 0.04, 1.74], [8.65, 6.44, 1.0], [9.31, 2.17, 3.17], [1.47, 6.96, 1.41], [5.05, 7.87, 10.16], [2.69, 9.85, 6.48], [4.79, 5.73, 5.57], [4.17, 5.86, 8.07], [6.33, 1.69, 1.88], [1.29, 2.27, 6.68], [6.34, 7.46, 4.21], [7.33, 5.22, 8.2], [10.07, 5.94, 9.55], [7.16, 5.45, 5.65], [9.46, 1.73, 7.36], [9.92, 7.62, 3.02], [0.41, 3.05, 9.13], [5.19, 1.15, 4.77], [5.85, 2.02, 9.01], [0.65, 7.65, 7.42], [3.05, 2.76, 4.69], [10.17, 8.78, 5.36], [8.83, 6.99, 6.96], [8.33, 10.35, 4.22], [1.45, 10.52, 0.82], [5.84, 9.9, 2.76], [6.05, 3.28, 6.63], [3.7, 2.92, 7.3]], "Si": [[2.56, 3.14, 6.18], [10.45, 3.04, 2.35], [9.16, 0.53, 3.05], [5.98, 3.15, 2.46], [2.58, 10.28, 8.09], [5.38, 8.14, 3.02], [7.29, 4.3, 6.9], [3.5, 5.47, 9.52], [0.4, 1.87, 7.99], [7.28, 5.91, 1.8], [3.04, 2.43, 3.1], [2.91, 8.72, 5.25], [3.53, 5.9, 6.6], [6.35, 8.68, 9.73], [5.52, 0.4, 9.12], [4.66, 4.32, 0.83], [4.24, 2.46, 8.76], [6.26, 2.22, 5.35], [7.8, 4.35, 4.51], [9.79, 6.05, 3.52], [7.58, 6.86, 7.95], [2.53, 7.43, 2.62], [9.27, 7.23, 10.24], [1.03, 9.82, 9.97], [1.76, 5.91, 4.95], [4.56, 10.53, 3.8], [1.36, 5.38, 1.88], [6.05, 6.71, 5.56], [0.2, 8.81, 3.82], [6.71, 0.18, 1.52], [1.58, 0.51, 2.35], [1.27, 7.68, 8.89], [10.19, 7.39, 6.23]]}}, "density": {"method": "The volume that VASP's r²SCAN+rVV10 gave after the learned potential's quench.", "known_error": "It was 4% from the measured density (root mean square) in 45 oxide glasses and dense films.", "g_per_cm3": 2.68}, "thermal_conductivity": {"method": "Calculated by the harmonic theory of Allen and Feldman, in r²SCAN+rVV10 without spin, by our plane-wave PAW DFT code. That relaxed the cell's atoms again at its volume, to 0.003 eV/Å, and found its force constants by perturbation theory, at 500 eV and Γ. They were interpolated to 4×4×4 wavevectors, with the long-ranged forces of the Born charges. A mode's diffusivity sums its couplings to the others by the heat flux, and we gave that sum's delta function a Gaussian's standard deviation of 1.9 meV, which is four spacings of the lower half of the modes. The modes have Bose–Einstein statistics, and the structure is frozen at every temperature. Anharmonicity, the long free paths of sound waves, any electrons' heat and a film's interfaces are left out.", "known_error": "It usually reads low, and it failed its check on films. For about 55 bulk oxide glasses at room temperature, it gave a median 0.8 of the measured value, and 0.65 to 1.1 for eight in ten. About a quarter of those were measured as diffusivities, which we multiplied by our own heat capacities. For 19 oxide and nitride films the median was 0.8 too, but that range was 0.5 to 1.6, and it predicted the changes between one laboratory's films no better than assuming none. In–Zn and In–Ga–Zn oxides read 0.45 to 0.75, and no oxide of Hf or Zr could be checked. Other temperatures are nearly unchecked, and the cold values can be much lower still, as Si₃N₄'s was at 100 K.", "at_300_k_w_per_m_k": 1.17, "along_x_y_and_z_at_300_k_w_per_m_k": [1.07, 1.23, 1.22], "by_temperature_w_per_m_k": {"100 K": 0.469, "150 K": 0.723, "200 K": 0.916, "250 K": 1.06, "300 K": 1.17, "400 K": 1.33, "500 K": 1.43, "600 K": 1.49}}, "dielectric_response": {"method": "Perturbation theory in r²SCAN+rVV10 by our DFT code, on a shifted 2×2×2 mesh, with the ions' part from the harmonic modes at Γ. One soft mode can dominate that part in a cell.", "known_error": "These weren't themselves checked against measurements. In 356 oxide cells both constants were a median 2% above those of a method in VASP, whose static constant erred by about 25% against measured oxides. That one was 1.6 to 1.8 times too high for five of nine films with much La or Zr, and only 0.4 to 0.6 of the four highest measured constants, those of Nb₂O₅, SrTa₂O₆, LaLuO₃ and a bismuth borate.", "electronic_dielectric_constant": 3.1, "static_dielectric_constant": 5.87, "mean_born_charges_e": {"B": 2.27, "N": -2.16, "O": -1.86, "Si": 3.25}}, "run_times": ["r²SCAN+rVV10 relaxation, perturbation theory with a field and Allen–Feldman sums in our DFT code (99 atoms): 336 s on 16 vCPUs (AMD EPYC)."]}